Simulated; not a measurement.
{"formula": "CaC6", "space_group": "R-3m", "property": "Seebeck coefficient against doping and temperature", "of": {"carriers": "holes"}, "method": {"name": "Boltzmann equation at a constant relaxation time, on HSE06's bands with spin–orbit coupling, as our own script fitted them to its levels and r²SCAN's", "program": "The DFT code and BoltzTraP2 26.3.1", "known_error": "In our tests on five undoped semimetals at 300 K, it had the wrong sign in two, and missed the measured coefficients by 8 to 79 μV/K, while it gave another, Fe₂VAl, a false gap of about 1 eV. In later tests with the DFT code on ScAs and WSi₂, whose bands overlap by over 1 eV, it had the right signs, and missed their small coefficients by up to 7 μV/K. Our only test on a doped crystal whose bands overlap by over 0.1 eV in r²SCAN was Cu₃SbSe₄, which is really a semiconductor, and there it missed measured coefficients by up to 370 μV/K."}, "notes": ["Each mass is that of one parabolic band with as many holes and the same conductivity or Seebeck coefficient. Those are of the holes alone, and count the undoped crystal's own among them. The Seebeck mass is null where no such band was found.", "The values without an axis are for grains of all orientations side by side.", "While one sign of carrier conducts, the coefficient depends on how the relaxation time changes with energy, and not on its length. The second set of values has scattering in proportion to the density of states, which in doped crystals missed measurements by more, nearly always falling short, and sometimes had the wrong sign. Among undoped semimetals it had the measured sign in CoSi, NbP, NbAs, TaAs and ScAs, but on r²SCAN's bands not in Fe₂VAl.", "Doping only moves the Fermi level in the static crystal's bands, which is crude at 10²¹ per cm³. Phonon drag and polarons are left out, and whether the crystal can be so doped or so heated isn't calculated."], "caution": "Some of these results are doubtful; see the notes after them.", "structure": {"cell": {"a": 4.329, "c": 13.371}, "sites": [["Ca", "3a", 0, 0, 0], ["C", "18g", 0.3332, 0, 0.5]], "relaxed_in": "r²SCAN", "starting_structure": "a calculated one from the Materials Cloud three-dimensional crystals database, as copied in the data set Massive Atomic Diversity"}, "values": {"net_doping_per_cm3": [1e+18, 1e+19, 1e+20, 1e+21], "seebeck_coefficient_microvolt_per_K": {"300 K": [-2, -2, -2, -2], "600 K": [-3, -3, -3, -3], "900 K": [-5, -5, -5, -5]}, "seebeck_coefficient_with_scattering_by_density_of_states_microvolt_per_K": {"300 K": [-2, -2, -2, -1], "600 K": [-5, -5, -5, -4], "900 K": [-7, -7, -7, -6]}, "seebeck_coefficient_by_axis_microvolt_per_K": {"a": {"300 K": [-2, -2, -2, -2], "600 K": [-4, -4, -4, -4], "900 K": [-6, -6, -6, -6]}, "c": {"300 K": [2, 2, 2, 1], "600 K": [2, 2, 2, 2], "900 K": [2, 2, 2, 1]}}, "conductivity_over_relaxation_time_1e18_per_ohm_m_s": {"300 K": [830, 830, 830, 820], "600 K": [830, 830, 820, 820], "900 K": [820, 820, 820, 810]}, "conductivity_over_relaxation_time_by_axis_1e18_per_ohm_m_s": {"a": {"300 K": [1100, 1100, 1100, 1100], "600 K": [1100, 1100, 1100, 1100], "900 K": [1100, 1100, 1100, 1100]}, "c": {"300 K": [250, 250, 260, 260], "600 K": [250, 250, 250, 260], "900 K": [250, 250, 250, 260]}}, "undoped_seebeck_coefficient_microvolt_per_K": {"300 K": -2, "600 K": -3, "900 K": -5}, "undoped_seebeck_coefficient_with_scattering_by_density_of_states_microvolt_per_K": {"300 K": -2, "600 K": -5, "900 K": -7}, "undoped_seebeck_coefficient_by_axis_microvolt_per_K": {"a": {"300 K": -2, "600 K": -4, "900 K": -6}, "c": {"300 K": 2, "600 K": 2, "900 K": 2}}, "undoped_conductivity_over_relaxation_time_1e18_per_ohm_m_s": {"300 K": 830, "600 K": 830, "900 K": 820}, "undoped_conductivity_over_relaxation_time_by_axis_1e18_per_ohm_m_s": {"a": {"300 K": 1100, "600 K": 1100, "900 K": 1100}, "c": {"300 K": 250, "600 K": 250, "900 K": 250}}, "undoped_carriers_of_each_sign_per_cm3": {"300 K": 8.1e+21, "600 K": 8.1e+21, "900 K": 8.2e+21}, "fermi_level_below_the_valence_band_top_eV": {"300 K": [1.88, 1.88, 1.89, 1.94], "600 K": [1.88, 1.88, 1.89, 1.94], "900 K": [1.88, 1.88, 1.89, 1.94]}, "conductivity_mass_in_electron_masses": {"300 K": [0.49, 0.49, 0.5, 0.52], "600 K": [0.5, 0.5, 0.5, 0.52], "900 K": [0.5, 0.5, 0.5, 0.53]}, "seebeck_mass_in_electron_masses": {"300 K": [null, null, null, null], "600 K": [null, null, null, null], "900 K": [null, null, null, null]}, "overlap_of_these_bands_eV": 4.41}, "ground_state": {"method": "r²SCAN", "program": "dft", "energy_above_hull_meV_per_atom": 37, "magnetic_order": "none"}, "notes_on_the_results": {"notes": ["The bands are r²SCAN's, corrected by a fit to HSE06's own levels at 64 k-points. Near the edges the fit misses a point that is left out of it by about 6 meV, on average.", "The bands have an overlap of 4.41 eV, against an overlap of 3.86 eV in r²SCAN with spin–orbit coupling. A narrow gap or an overlap can change much with the method, and these results with it.", "Within 0.3 eV of their top, the valence bands have maxima at a point near k = (0.26, 0.37, 1) (6 valleys). Here k is in the reciprocal axes of the conventional cell. Valleys with a barrier of under 15 meV between them count as one.", "BoltzTraP2 interpolated the bands from 719 k-points that symmetry leaves distinct, and misses further points in and around the overlap by about 8 meV.", "If the real crystal has a gap, even HSE06 may leave it too narrow or closed, since the structure was relaxed without one, which can move the bonds that set it.", "The undoped crystal's own electrons and holes change the coefficient by 10 μV/K or more up to 10²¹ per cm³ at 300 K, up to 10²¹ at 600 K and up to 10²¹ at 900 K, and the second set's often at heavier doping and lower temperature too. Those values, of which some even have their sign reversed, hang on the overlap, and on giving electrons and holes the same relaxation time.", "The undoped values hang on the overlap, and the coefficient above all on the assumption that electrons and holes have the same relaxation time.", "No doping that was calculated gives the coefficient the carriers' own sign, so they have no power factor."]}, "run_times": {"this_property": ["r²SCAN+SOC single point with band energies, 8 runs (7 atoms, 800 k-points): from 7 s (bands at 16 k-points) to 14 s (bands at 284 k-points) on 16 vCPUs (AMD EPYC), summing to 75 s.", "Gaussian-process model of a hybrid's correction to the bands, 3 runs: 1 s each on 4 vCPUs (Intel Xeon), summing to 3 s.", "HSE06+SOC single point with band energies, 2 runs (7 atoms, 108 k-points, light settings): 3.0 min (bands at 20 k-points) and 5.2 min (bands at 28 k-points) on 16 vCPUs (AMD EPYC).", "BoltzTraP2, band interpolation and Boltzmann transport (7 atoms, 7 bands, 719 irreducible k-points): 47 s on 4 vCPUs (Intel Xeon).", "BoltzTraP2, band interpolation and search for valleys (7 atoms, 7 bands, 719 irreducible k-points): 39 s on 4 vCPUs (Intel Xeon).", "Together these used 2.6 vCPU-hours."]}}